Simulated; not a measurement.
{"property": "core-level binding energies and their shifts (XPS)", "surface": "bare W(110)", "species": "SiHCl3 (trichlorosilane), after a reaction on the surface. It is split into Cl2HSi (bonded to the surface's W) and Cl (bonded to the surface's W). Within the adsorbate 1 Si–Cl bond opened.", "structure_from": "r²SCAN+rVV10 in our DFT code relaxed it, after a search with a learned potential. That search was for the whole adsorbate and met this product on the way, so other products may lie lower, and the barrier to it wasn't calculated. In that functional it lies at -3.80 eV from the clean slab and the free adsorbate.", "series": ["Core levels of the products of the adsorption of the chlorosilanes on bare W(110), changing the number of Cl", "Core levels of the products of the adsorption of SiHCl3 on the close-packed faces of bare metals, changing the metal", "Core levels of the products of the adsorption of SiHCl3 on the metals, nitrides and oxides that meet in selective deposition, changing the surface"], "slab": "The slab was cut from the bulk crystal, with 4 atomic layers. The lowest 2 are held at the bulk's places. Here its cell has 64 W, Si, H and 3 Cl in all, on 1.13 nm², which makes 0.88 of the added species per nm².", "definition": "A binding energy is the energy that takes one electron out of that atom's core shell, with the other electrons relaxed and the nuclei held, as in the main line of an X-ray photoelectron spectrum (XPS). It counts from the Fermi level. For a shift from a gas, the clean face's work function is added. A shift is this line less the other, so that a positive one is a higher binding energy. Its initial-state part is the change in the depth of the shell's Kohn–Sham level without a hole, and its final-state part is the rest, which is negative where the hole is better screened. Satellites, multiplets and vibrations are left out.", "method": "Plane-wave PAW DFT in VASP 6.6.1, in r²SCAN, RPBE and PBEsol, all on that one structure, with a cutoff of 450 eV, real-space projectors, Gaussian smearing of 0.15 eV, a Γ-centred 3×3 mesh, and the Coulomb kernel cut off across the vacuum. The PAW files are W_sv_GW, Si_GW, H and Cl_GW. Each energy is the difference of two self-consistent total energies, with and without the hole (ΔSCF). The hole is spherical and has no spin, and the rest of the core is frozen. The runs have no spin. The electron goes to the Fermi level. Our own classical correction, for a charge and its mirror image with the calculated dipole, takes out the repulsion of the hole's periodic images. Charges are Bader's, from critic2, and count the hole's own. They're only a rough guide to a shift, since a hole makes its atom's basin swell, and the border between two atoms of one element moves easily. So a species' gain of Bader electrons overstates what the hole draws from the slab, most of all where its atom is bonded to the surface. A bond here is a distance within about 0.4 Å of the sum of two covalent radii. For H that is 0.3 Å, so a line's fragment may be named without an H that bridges to the surface.", "scale": "The calculation gives only differences, so each functional is made to match one measured line of each element, which no shift depends on: Si 2p3/2 at 107.1 eV in SiH4 gas (our estimate from the 107.3 eV that Ozaki et al., 2016 give for Si 2p, which we take for the doublet's centre); Cl 2p3/2 at 207.39 eV in HCl gas (as given by Beach, 1985); W 4f7/2 at 31.4 eV from the Fermi level in tungsten (as given by the X-Ray Data Booklet).", "known_errors": "Our lab check was on faces of metals, clean and with atoms or small molecules. r²SCAN missed 19 measured shifts of the substrate's own top atoms by 0.07 eV on average, or 20% of their mean size (RPBE by 0.06 eV and PBEsol by 0.06 eV), and by 0.1 at most, and had the right sign in 15 of the 15 of 0.2 eV or more. It missed 34 binding energies by 0.20 eV on average, or 0.05% (RPBE by 0.26 eV and PBEsol by 0.27 eV), and by 0.7 at most. In a change of those from one species or surface to another it missed by 0.29 eV, or 23% of the changes' mean size. That met our own marks. It had no case like this one, with such a species on this sort of substrate, so these values' errors may be larger. On the molecules by which we chose the PAW files, r²SCAN's shifts differed on average from those of all-electron PySCF, whose whole core relaxes, by 0.18 eV for Si (7%; 6 molecules; 0.11 eV in the final-state part alone), 0.09 eV for Cl (3%; 7 molecules; 0.03 eV in the final-state part alone) and 0.07 eV for W (1%; 4 molecules; 0.03 eV in the final-state part alone). In tests on Al, Cu or Ru, a line moved by 0.02 eV on average and 0.07 at most with the holes twice as far apart, at the same coverage (6 holes, in PBEsol); by 0.01 eV on average and 0.02 at most with a finer k-mesh (6 holes, in PBEsol); by 0.04 eV on average and 0.14 at most with a cutoff of 600 eV and exact projectors (6 holes, in r²SCAN). At the top of a tall species the holes' distance moved one by 0.11 eV. No thicker slab of a metal was tested. No shift of a surface species from a free molecule was checked against measurements, and such a one also has the error of the face's vacuum level. The lines are for this coverage, and include the field of the species in the other cells. In three PBEsol tests outside metals, a quarter of the coverage moved a line by 0.14 to 0.37 eV, or 14 to 27% of the species' change to the vacuum level. A line also depends on its structure: bonds 0.02 Å shorter moved one molecule's Hf 4f by 0.22 eV.", "substrate": {"about": "Its own lines are of a hole in a supercell of 64 atoms of the bulk crystal, at the slab's calculated lattice. The scales' crystals have lattices of their own, so even a pure metal's line can differ a little from the one that sets its scale.", "binding_energy_eV": {"W 4f7/2": {"r²SCAN": 31.39, "RPBE": 31.39, "PBEsol": 31.39}}, "clean_face's_work_function_eV": {"r²SCAN": 4.92, "RPBE": 4.68, "PBEsol": 4.92}, "work_function_with_the_species_in_r²SCAN_eV": 5.0}, "lines": [{"line": "Si 2p3/2", "atom": "Si1", "which_is": "Si in Cl2HSi, bonded to H and 2 Cl, and to 4 W of the surface", "atoms_like_it_with_itself": 1, "bond_lengths_ang": {"H": [1.69], "Cl": [2.06, 2.29], "surface W": [2.48, 2.49, 2.87, 2.98]}, "height_over_the_clean_face's_outermost_heavy_atom_ang": 1.9, "binding_energy_eV": {"r²SCAN": 100.57, "RPBE": 100.56, "PBEsol": 100.61}, "shifts": [{"from": "free SiHCl3's Si bonded to H and 3 Cl", "eV": {"r²SCAN": -4.06, "RPBE": -4.08, "PBEsol": -3.85}, "initial-state_part_in_r²SCAN_eV": -0.74, "final-state_part_in_r²SCAN_eV": -3.32}], "in_r²SCAN": {"bader_charge_without_and_with_the_hole_e": [1.35, 0.44], "species'_gain_of_bader_electrons_with_the_hole": 1.19, "correction_for_the_hole's_images_already_included_eV": 0.0}}, {"line": "Cl 2p3/2", "atom": "Cl2", "which_is": "Cl, bonded to 3 W of the surface", "atoms_like_it_with_itself": 1, "bond_lengths_ang": {"surface W": [2.48, 2.52, 2.59]}, "height_over_the_clean_face's_outermost_heavy_atom_ang": 1.9, "binding_energy_eV": {"r²SCAN": 199.6, "RPBE": 199.66, "PBEsol": 199.69}, "shifts": [{"from": "free SiHCl3's Cl bonded to Si", "eV": {"r²SCAN": -2.09, "RPBE": -2.17, "PBEsol": -1.98}, "initial-state_part_in_r²SCAN_eV": 1.27, "final-state_part_in_r²SCAN_eV": -3.36}], "in_r²SCAN": {"bader_charge_without_and_with_the_hole_e": [-0.62, -0.12], "species'_gain_of_bader_electrons_with_the_hole": 0.55, "correction_for_the_hole's_images_already_included_eV": 0.0}}, {"line": "Cl 2p3/2", "atom": "Cl3", "which_is": "Cl in Cl2HSi, bonded to Si, and to W of the surface", "atoms_like_it_with_itself": 1, "bond_lengths_ang": {"Si": [2.29], "surface W": [2.58]}, "height_over_the_clean_face's_outermost_heavy_atom_ang": 2.7, "binding_energy_eV": {"r²SCAN": 198.7, "RPBE": 198.75, "PBEsol": 198.77}, "shifts": [{"from": "free SiHCl3's Cl bonded to Si", "eV": {"r²SCAN": -2.99, "RPBE": -3.08, "PBEsol": -2.9}, "initial-state_part_in_r²SCAN_eV": 0.06, "final-state_part_in_r²SCAN_eV": -3.05}], "in_r²SCAN": {"bader_charge_without_and_with_the_hole_e": [-0.7, -0.09], "species'_gain_of_bader_electrons_with_the_hole": 0.65, "correction_for_the_hole's_images_already_included_eV": -0.02}}, {"line": "Cl 2p3/2", "atom": "Cl4", "which_is": "Cl in Cl2HSi, bonded to Si", "atoms_like_it_with_itself": 1, "bond_lengths_ang": {"Si": [2.06]}, "height_over_the_clean_face's_outermost_heavy_atom_ang": 3.8, "binding_energy_eV": {"r²SCAN": 199.01, "RPBE": 199.03, "PBEsol": 199.01}, "shifts": [{"from": "free SiHCl3's Cl bonded to Si", "eV": {"r²SCAN": -2.68, "RPBE": -2.8, "PBEsol": -2.66}, "initial-state_part_in_r²SCAN_eV": -0.27, "final-state_part_in_r²SCAN_eV": -2.41}], "in_r²SCAN": {"bader_charge_without_and_with_the_hole_e": [-0.75, -0.07], "species'_gain_of_bader_electrons_with_the_hole": 0.71, "correction_for_the_hole's_images_already_included_eV": -0.07}}, {"line": "W 4f7/2", "atom": "W5", "which_is": "surface W bonded to H and 10 W, and to Si of the species", "atoms_like_it_with_itself": 1, "bond_lengths_ang": {"H": [1.83], "W": "2.70 to 3.23", "species Si": [2.48]}, "height_over_the_clean_face's_outermost_heavy_atom_ang": 0.0, "binding_energy_eV": {"r²SCAN": 31.0, "RPBE": 31.03, "PBEsol": 31.02}, "shifts": [{"from": "the substrate's own line", "eV": {"r²SCAN": -0.39, "RPBE": -0.37, "PBEsol": -0.37}, "initial-state_part_in_r²SCAN_eV": -0.34, "final-state_part_in_r²SCAN_eV": -0.05}], "in_r²SCAN": {"bader_charge_without_and_with_the_hole_e": [0.11, -0.54], "correction_for_the_hole's_images_already_included_eV": 0.0}}, {"line": "W 4f7/2", "atom": "W6", "which_is": "surface W bonded to 10 W, and to Si and Cl of the species", "atoms_like_it_with_itself": 2, "bond_lengths_ang": {"W": "2.72 to 3.23", "species Si": [2.49], "species Cl": [2.59]}, "height_over_the_clean_face's_outermost_heavy_atom_ang": 0.1, "binding_energy_eV": {"r²SCAN": 31.19, "RPBE": 31.21, "PBEsol": 31.21}, "shifts": [{"from": "the substrate's own line", "eV": {"r²SCAN": -0.2, "RPBE": -0.18, "PBEsol": -0.18}, "initial-state_part_in_r²SCAN_eV": -0.1, "final-state_part_in_r²SCAN_eV": -0.1}], "in_r²SCAN": {"bader_charge_without_and_with_the_hole_e": [0.14, -0.47], "range_of_the_like_atoms'_initial-state_shifts_from_this_one_eV": [0.0, 0.21], "correction_for_the_hole's_images_already_included_eV": 0.0}}, {"line": "W 4f7/2", "atom": "W7", "which_is": "surface W bonded to 10 W, and to Si of the species", "atoms_like_it_with_itself": 1, "bond_lengths_ang": {"W": "2.69 to 3.19", "species Si": [2.98]}, "height_over_the_clean_face's_outermost_heavy_atom_ang": 0.0, "binding_energy_eV": {"r²SCAN": 31.22, "RPBE": 31.22, "PBEsol": 31.23}, "shifts": [{"from": "the substrate's own line", "eV": {"r²SCAN": -0.17, "RPBE": -0.17, "PBEsol": -0.16}, "initial-state_part_in_r²SCAN_eV": -0.02, "final-state_part_in_r²SCAN_eV": -0.15}], "in_r²SCAN": {"bader_charge_without_and_with_the_hole_e": [0.06, -0.54], "correction_for_the_hole's_images_already_included_eV": 0.0}}, {"line": "W 4f7/2", "atom": "W8", "which_is": "surface W bonded to 10 W, and to Cl of the species", "atoms_like_it_with_itself": 2, "bond_lengths_ang": {"W": "2.67 to 3.18", "species Cl": [2.48]}, "height_over_the_clean_face's_outermost_heavy_atom_ang": 0.0, "binding_energy_eV": {"r²SCAN": 31.19, "RPBE": 31.21, "PBEsol": 31.22}, "shifts": [{"from": "the substrate's own line", "eV": {"r²SCAN": -0.2, "RPBE": -0.18, "PBEsol": -0.17}, "initial-state_part_in_r²SCAN_eV": -0.06, "final-state_part_in_r²SCAN_eV": -0.14}], "in_r²SCAN": {"bader_charge_without_and_with_the_hole_e": [0.15, -0.42], "range_of_the_like_atoms'_initial-state_shifts_from_this_one_eV": [0.0, 0.1], "correction_for_the_hole's_images_already_included_eV": 0.0}}], "agreement_of_the_functionals": {"shifts_whose_sign_they_agree_on": 8, "shifts_whose_sign_they_disagree_on": 0, "their_mean_span": "0.10 eV, or 6% of the shifts' mean size"}, "clean_face's_top_atoms'_binding_energies_in_r²SCAN_eV": ["W bonded to 10 W, 0.0 Å deep: 31.16", "W bonded to 14 W, 2.2 Å deep: 31.40"], "structure": {"about": "In Å, with z along the outward normal. The atoms with lines are numbered, and the rest of the species and the slab's nearest atoms follow.", "cell_ang": [[10.951, 0.0, 0.0], [-3.65, 10.325, 0.0], [0.0, 0.0, 21.0]], "atoms": ["Si1 0.00 0.00 0.00", "Cl2 2.46 2.32 -0.02", "Cl3 1.81 -1.18 0.74", "Cl4 -0.70 0.64 1.83", "W5 -0.97 -1.24 -1.91", "W6 0.88 1.40 -1.86", "W7 -1.84 1.38 -1.89", "W8 3.71 1.34 -1.92", "H -0.86 -1.45 -0.10", "W 2.70 3.97 -1.91", "W 1.84 -1.23 -1.84", "W 4.55 2.66 -4.08", "W 2.71 0.09 -4.07", "W 6.39 1.38 -1.93", "W 4.56 -1.21 -1.94", "W -0.92 2.65 -4.08", "W -1.86 -2.52 -4.12", "W -2.76 3.94 -1.92", "W -2.75 0.07 -4.09", "W -0.01 0.08 -4.10", "W -3.70 -1.20 -1.94", "W 1.82 2.68 -4.10", "W -0.01 -3.82 -1.94", "W -0.08 3.99 -1.93", "W 5.46 0.08 -4.10", "W 0.89 -2.50 -4.09", "W -3.66 2.65 -4.10", "W -2.77 -3.81 -1.96", "W 5.47 3.95 -1.94"]}, "run_times": ["the ground state of a slab in VASP, in PBEsol and then RPBE and then r²SCAN (69 atoms): 8,442 s on 16 vCPUs (AMD EPYC).", "a core hole of a slab in VASP, in PBEsol and then RPBE and then r²SCAN, 8 runs (69 atoms): 4,743 to 11,413 s each on 16 vCPUs (AMD EPYC, Intel Xeon)."]}